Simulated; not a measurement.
{"series": "A free film of a compound in the phase monoclinic (P2₁/c) with (-111) faces, 6 layers of cations thick, at its crystal's own lattice, bare, doped with 1 × (2 Sc for the host's cation and 1 O vacancy) in the cell", "what_changes": "the compound", "about": "These values are gathered from the members' own records, and the series may have further members that aren't given here. A pair of members is compared in the methods that have both. The methods disagree on it if two put it in opposite orders, each by more than any stated margin, and it's otherwise too close to tell if one is within that margin. Signs are counted likewise. A percentage is null where the mean size is within the margin. Agreement between methods doesn't show that they're right.", "quantities": [{"quantity": "the segregation energy from the middle to the top layer, in eV for each atom of the first-named dopant", "methods_and_checks": ["Single points, in VASP unless another code is named, on r²SCAN+rVV10 structures that the learned potential PET-MAD searched, at 0 K with static nuclei. One-shot HSE06 is HSE06's energy and levels on r²SCAN+rVV10's orbitals, without self-consistency. Each member is in the lowest form that was found to keep its phase and its dopants' depth, and their sites in those needn't be alike. r²SCAN+rVV10's segregation energies, against 4 estimated from annealed surfaces (Y in ZrO2 and Al2O3, Ca in MgO and Mg in Al2O3): 143% off on average (our mark is 50%), and 3 are too large in size; 4 of 4 have the right sign. This missed our marks. Their trends across dopants, and the solution energies, are unchecked. A search with twice the effort, from another seed, found a lower form, by over 0.05 eV a cell, in 3 of 35 of the dopants' depths that keep their phase. The largest gain was 1.05 eV a cell, or 70% of their mean solution energy."], "members": [{"member": "HfO2", "note": "Its record lists doubts. With the dopants in the second layer, the O vacancy has ended at or partly at the top face, so the values there include its own segregation.", "r²SCAN+rVV10": -0.808, "r²SCAN": -0.723, "PBEsol": -0.677, "LDA": -0.758, "one-shot HSE06": -0.662}, {"member": "ZrO2", "note": "Its record lists doubts. With the dopants in the second layer, the O vacancy has ended at or partly at the top face, so the values there include its own segregation.", "r²SCAN+rVV10": -0.663, "r²SCAN": -0.592, "PBEsol": -0.571, "LDA": -0.649, "one-shot HSE06": -0.559}, {"member": "Hf0.5Zr0.5O2", "note": "Its record lists doubts. With the dopants in the second layer, the O vacancy has ended at or partly at the top face, so the values there include its own segregation.", "r²SCAN+rVV10": -0.76, "r²SCAN": -0.673, "PBEsol": -0.638, "LDA": -0.726, "one-shot HSE06": -0.616}], "agreement": {"margin": 0.03, "all methods": {"on_each_member's_sign": {"agree": 3, "disagree": 0}, "on_each_pair's_order": {"agree": 3, "disagree": 0}}, "r²SCAN against r²SCAN+rVV10": {"on_each_member's_sign": {"agree": 3, "disagree": 0}, "on_each_pair's_order": {"agree": 3, "disagree": 0}, "mean_difference": 0.081, "mean_absolute_difference_as_percent_of_the_mean_size": 10.9, "mean_absolute_difference_in_changes_between_members_as_percent_of_their_mean_size": 11.0}, "PBEsol against r²SCAN+rVV10": {"on_each_member's_sign": {"agree": 3, "disagree": 0}, "on_each_pair's_order": {"agree": 3, "disagree": 0}, "mean_difference": 0.115, "mean_absolute_difference_as_percent_of_the_mean_size": 15.5, "mean_absolute_difference_in_changes_between_members_as_percent_of_their_mean_size": 26.9}, "LDA against r²SCAN+rVV10": {"on_each_member's_sign": {"agree": 3, "disagree": 0}, "on_each_pair's_order": {"agree": 3, "disagree": 0}, "mean_difference": 0.0327, "mean_absolute_difference_as_percent_of_the_mean_size": 4.4, "mean_absolute_difference_in_changes_between_members_as_percent_of_their_mean_size": 24.8}, "one-shot HSE06 against r²SCAN+rVV10": {"on_each_member's_sign": {"agree": 3, "disagree": 0}, "on_each_pair's_order": {"agree": 3, "disagree": 0}, "mean_difference": 0.131, "mean_absolute_difference_as_percent_of_the_mean_size": 17.7, "mean_absolute_difference_in_changes_between_members_as_percent_of_their_mean_size": 29.0}}}, {"quantity": "the segregation energy from the middle to the second layer, in eV for each atom of the first-named dopant", "methods_and_checks": ["Single points, in VASP unless another code is named, on r²SCAN+rVV10 structures that the learned potential PET-MAD searched, at 0 K with static nuclei. One-shot HSE06 is HSE06's energy and levels on r²SCAN+rVV10's orbitals, without self-consistency. Each member is in the lowest form that was found to keep its phase and its dopants' depth, and their sites in those needn't be alike. r²SCAN+rVV10's segregation energies, against 4 estimated from annealed surfaces (Y in ZrO2 and Al2O3, Ca in MgO and Mg in Al2O3): 143% off on average (our mark is 50%), and 3 are too large in size; 4 of 4 have the right sign. This missed our marks. Their trends across dopants, and the solution energies, are unchecked. A search with twice the effort, from another seed, found a lower form, by over 0.05 eV a cell, in 3 of 35 of the dopants' depths that keep their phase. The largest gain was 1.05 eV a cell, or 70% of their mean solution energy."], "members": [{"member": "HfO2", "note": "Its record lists doubts. With the dopants in the second layer, the O vacancy has ended at or partly at the top face, so the values there include its own segregation.", "r²SCAN+rVV10": -0.387, "r²SCAN": -0.316, "PBEsol": -0.289, "LDA": -0.386, "one-shot HSE06": -0.295}, {"member": "ZrO2", "note": "Its record lists doubts. With the dopants in the second layer, the O vacancy has ended at or partly at the top face, so the values there include its own segregation.", "r²SCAN+rVV10": -0.366, "r²SCAN": -0.296, "PBEsol": -0.297, "LDA": -0.395, "one-shot HSE06": -0.291}, {"member": "Hf0.5Zr0.5O2", "note": "Its record lists doubts. With the dopants in the second layer, the O vacancy has ended at or partly at the top face, so the values there include its own segregation.", "r²SCAN+rVV10": -0.368, "r²SCAN": -0.292, "PBEsol": -0.291, "LDA": -0.402, "one-shot HSE06": -0.283}], "agreement": {"margin": 0.03, "all methods": {"on_each_member's_sign": {"agree": 3, "disagree": 0}, "on_each_pair's_order": {"agree": 0, "disagree": 0, "too_close_to_tell": 3}}, "r²SCAN against r²SCAN+rVV10": {"on_each_member's_sign": {"agree": 3, "disagree": 0}, "on_each_pair's_order": {"agree": 0, "disagree": 0, "too_close_to_tell": 3}, "mean_difference": 0.0723, "mean_absolute_difference_as_percent_of_the_mean_size": 19.4, "mean_absolute_difference_in_changes_between_members_as_percent_of_their_mean_size": null}, "PBEsol against r²SCAN+rVV10": {"on_each_member's_sign": {"agree": 3, "disagree": 0}, "on_each_pair's_order": {"agree": 0, "disagree": 0, "too_close_to_tell": 3}, "mean_difference": 0.0813, "mean_absolute_difference_as_percent_of_the_mean_size": 21.8, "mean_absolute_difference_in_changes_between_members_as_percent_of_their_mean_size": null}, "LDA against r²SCAN+rVV10": {"on_each_member's_sign": {"agree": 3, "disagree": 0}, "on_each_pair's_order": {"agree": 0, "disagree": 0, "too_close_to_tell": 3}, "mean_difference": -0.0207, "mean_absolute_difference_as_percent_of_the_mean_size": 5.7, "mean_absolute_difference_in_changes_between_members_as_percent_of_their_mean_size": null}, "one-shot HSE06 against r²SCAN+rVV10": {"on_each_member's_sign": {"agree": 3, "disagree": 0}, "on_each_pair's_order": {"agree": 0, "disagree": 0, "too_close_to_tell": 3}, "mean_difference": 0.084, "mean_absolute_difference_as_percent_of_the_mean_size": 22.5, "mean_absolute_difference_in_changes_between_members_as_percent_of_their_mean_size": null}}}, {"quantity": "the segregation energy from the second to the top layer, in eV for each atom of the first-named dopant", "methods_and_checks": ["Single points, in VASP unless another code is named, on r²SCAN+rVV10 structures that the learned potential PET-MAD searched, at 0 K with static nuclei. One-shot HSE06 is HSE06's energy and levels on r²SCAN+rVV10's orbitals, without self-consistency. Each member is in the lowest form that was found to keep its phase and its dopants' depth, and their sites in those needn't be alike. r²SCAN+rVV10's segregation energies, against 4 estimated from annealed surfaces (Y in ZrO2 and Al2O3, Ca in MgO and Mg in Al2O3): 143% off on average (our mark is 50%), and 3 are too large in size; 4 of 4 have the right sign. This missed our marks. Their trends across dopants, and the solution energies, are unchecked. A search with twice the effort, from another seed, found a lower form, by over 0.05 eV a cell, in 3 of 35 of the dopants' depths that keep their phase. The largest gain was 1.05 eV a cell, or 70% of their mean solution energy."], "members": [{"member": "HfO2", "note": "Its record lists doubts. With the dopants in the second layer, the O vacancy has ended at or partly at the top face, so the values there include its own segregation.", "r²SCAN+rVV10": -0.421, "r²SCAN": -0.407, "PBEsol": -0.387, "LDA": -0.372, "one-shot HSE06": -0.367}, {"member": "ZrO2", "note": "Its record lists doubts. With the dopants in the second layer, the O vacancy has ended at or partly at the top face, so the values there include its own segregation.", "r²SCAN+rVV10": -0.297, "r²SCAN": -0.296, "PBEsol": -0.274, "LDA": -0.254, "one-shot HSE06": -0.268}, {"member": "Hf0.5Zr0.5O2", "note": "Its record lists doubts. With the dopants in the second layer, the O vacancy has ended at or partly at the top face, so the values there include its own segregation.", "r²SCAN+rVV10": -0.392, "r²SCAN": -0.381, "PBEsol": -0.347, "LDA": -0.323, "one-shot HSE06": -0.332}], "agreement": {"margin": 0.03, "all methods": {"on_each_member's_sign": {"agree": 3, "disagree": 0}, "on_each_pair's_order": {"agree": 2, "disagree": 0, "too_close_to_tell": 1}}, "r²SCAN against r²SCAN+rVV10": {"on_each_member's_sign": {"agree": 3, "disagree": 0}, "on_each_pair's_order": {"agree": 2, "disagree": 0, "too_close_to_tell": 1}, "mean_difference": 0.00867, "mean_absolute_difference_as_percent_of_the_mean_size": 2.3, "mean_absolute_difference_in_changes_between_members_as_percent_of_their_mean_size": 10.5}, "PBEsol against r²SCAN+rVV10": {"on_each_member's_sign": {"agree": 3, "disagree": 0}, "on_each_pair's_order": {"agree": 2, "disagree": 0, "too_close_to_tell": 1}, "mean_difference": 0.034, "mean_absolute_difference_as_percent_of_the_mean_size": 9.2, "mean_absolute_difference_in_changes_between_members_as_percent_of_their_mean_size": 17.7}, "LDA against r²SCAN+rVV10": {"on_each_member's_sign": {"agree": 3, "disagree": 0}, "on_each_pair's_order": {"agree": 2, "disagree": 0, "too_close_to_tell": 1}, "mean_difference": 0.0537, "mean_absolute_difference_as_percent_of_the_mean_size": 14.5, "mean_absolute_difference_in_changes_between_members_as_percent_of_their_mean_size": 21.0}, "one-shot HSE06 against r²SCAN+rVV10": {"on_each_member's_sign": {"agree": 3, "disagree": 0}, "on_each_pair's_order": {"agree": 2, "disagree": 0, "too_close_to_tell": 1}, "mean_difference": 0.0477, "mean_absolute_difference_as_percent_of_the_mean_size": 12.9, "mean_absolute_difference_in_changes_between_members_as_percent_of_their_mean_size": 25.0}}}, {"quantity": "the solution energy in the middle, against the dopants' and the host's own compounds, in eV for each atom of the first-named dopant", "methods_and_checks": ["Single points, in VASP unless another code is named, on r²SCAN+rVV10 structures that the learned potential PET-MAD searched, at 0 K with static nuclei. One-shot HSE06 is HSE06's energy and levels on r²SCAN+rVV10's orbitals, without self-consistency. Each member is in the lowest form that was found to keep its phase and its dopants' depth, and their sites in those needn't be alike. r²SCAN+rVV10's segregation energies, against 4 estimated from annealed surfaces (Y in ZrO2 and Al2O3, Ca in MgO and Mg in Al2O3): 143% off on average (our mark is 50%), and 3 are too large in size; 4 of 4 have the right sign. This missed our marks. Their trends across dopants, and the solution energies, are unchecked. A search with twice the effort, from another seed, found a lower form, by over 0.05 eV a cell, in 3 of 35 of the dopants' depths that keep their phase. The largest gain was 1.05 eV a cell, or 70% of their mean solution energy."], "members": [{"member": "HfO2", "note": "Its record lists doubts. With the dopants in the second layer, the O vacancy has ended at or partly at the top face, so the values there include its own segregation.", "r²SCAN+rVV10": 0.832, "r²SCAN": 0.767, "PBEsol": 0.728, "LDA": 0.807, "one-shot HSE06": 0.736}, {"member": "ZrO2", "note": "Its record lists doubts. With the dopants in the second layer, the O vacancy has ended at or partly at the top face, so the values there include its own segregation.", "r²SCAN+rVV10": 0.801, "r²SCAN": 0.741, "PBEsol": 0.716, "LDA": 0.802, "one-shot HSE06": 0.723}, {"member": "Hf0.5Zr0.5O2", "note": "Its record lists doubts. With the dopants in the second layer, the O vacancy has ended at or partly at the top face, so the values there include its own segregation.", "r²SCAN+rVV10": 0.794, "r²SCAN": 0.731, "PBEsol": 0.704, "LDA": 0.79, "one-shot HSE06": 0.71}], "agreement": {"margin": 0.03, "all methods": {"on_each_member's_sign": {"agree": 3, "disagree": 0}, "on_each_pair's_order": {"agree": 0, "disagree": 0, "too_close_to_tell": 3}}, "r²SCAN against r²SCAN+rVV10": {"on_each_member's_sign": {"agree": 3, "disagree": 0}, "on_each_pair's_order": {"agree": 1, "disagree": 0, "too_close_to_tell": 2}, "mean_difference": -0.0627, "mean_absolute_difference_as_percent_of_the_mean_size": 7.7, "mean_absolute_difference_in_changes_between_members_as_percent_of_their_mean_size": null}, "PBEsol against r²SCAN+rVV10": {"on_each_member's_sign": {"agree": 3, "disagree": 0}, "on_each_pair's_order": {"agree": 0, "disagree": 0, "too_close_to_tell": 3}, "mean_difference": -0.093, "mean_absolute_difference_as_percent_of_the_mean_size": 11.5, "mean_absolute_difference_in_changes_between_members_as_percent_of_their_mean_size": null}, "LDA against r²SCAN+rVV10": {"on_each_member's_sign": {"agree": 3, "disagree": 0}, "on_each_pair's_order": {"agree": 0, "disagree": 0, "too_close_to_tell": 3}, "mean_difference": -0.00933, "mean_absolute_difference_as_percent_of_the_mean_size": 1.2, "mean_absolute_difference_in_changes_between_members_as_percent_of_their_mean_size": null}, "one-shot HSE06 against r²SCAN+rVV10": {"on_each_member's_sign": {"agree": 3, "disagree": 0}, "on_each_pair's_order": {"agree": 0, "disagree": 0, "too_close_to_tell": 3}, "mean_difference": -0.086, "mean_absolute_difference_as_percent_of_the_mean_size": 10.6, "mean_absolute_difference_in_changes_between_members_as_percent_of_their_mean_size": null}}}, {"quantity": "the solution energy in the top layer, against the dopants' and the host's own compounds, in eV for each atom of the first-named dopant", "methods_and_checks": ["Single points, in VASP unless another code is named, on r²SCAN+rVV10 structures that the learned potential PET-MAD searched, at 0 K with static nuclei. One-shot HSE06 is HSE06's energy and levels on r²SCAN+rVV10's orbitals, without self-consistency. Each member is in the lowest form that was found to keep its phase and its dopants' depth, and their sites in those needn't be alike. r²SCAN+rVV10's segregation energies, against 4 estimated from annealed surfaces (Y in ZrO2 and Al2O3, Ca in MgO and Mg in Al2O3): 143% off on average (our mark is 50%), and 3 are too large in size; 4 of 4 have the right sign. This missed our marks. Their trends across dopants, and the solution energies, are unchecked. A search with twice the effort, from another seed, found a lower form, by over 0.05 eV a cell, in 3 of 35 of the dopants' depths that keep their phase. The largest gain was 1.05 eV a cell, or 70% of their mean solution energy."], "members": [{"member": "HfO2", "note": "Its record lists doubts. With the dopants in the second layer, the O vacancy has ended at or partly at the top face, so the values there include its own segregation.", "r²SCAN+rVV10": 0.024, "r²SCAN": 0.044, "PBEsol": 0.051, "LDA": 0.049, "one-shot HSE06": 0.074}, {"member": "ZrO2", "note": "Its record lists doubts. With the dopants in the second layer, the O vacancy has ended at or partly at the top face, so the values there include its own segregation.", "r²SCAN+rVV10": 0.138, "r²SCAN": 0.149, "PBEsol": 0.145, "LDA": 0.153, "one-shot HSE06": 0.164}, {"member": "Hf0.5Zr0.5O2", "note": "Its record lists doubts. With the dopants in the second layer, the O vacancy has ended at or partly at the top face, so the values there include its own segregation.", "r²SCAN+rVV10": 0.033, "r²SCAN": 0.058, "PBEsol": 0.066, "LDA": 0.064, "one-shot HSE06": 0.094}], "agreement": {"margin": 0.03, "all methods": {"on_each_member's_sign": {"agree": 2, "disagree": 0, "too_close_to_tell": 1}, "on_each_pair's_order": {"agree": 2, "disagree": 0, "too_close_to_tell": 1}}, "r²SCAN against r²SCAN+rVV10": {"on_each_member's_sign": {"agree": 2, "disagree": 0, "too_close_to_tell": 1}, "on_each_pair's_order": {"agree": 2, "disagree": 0, "too_close_to_tell": 1}, "mean_difference": 0.0187, "mean_absolute_difference_as_percent_of_the_mean_size": 28.7, "mean_absolute_difference_in_changes_between_members_as_percent_of_their_mean_size": 12.3}, "PBEsol against r²SCAN+rVV10": {"on_each_member's_sign": {"agree": 2, "disagree": 0, "too_close_to_tell": 1}, "on_each_pair's_order": {"agree": 2, "disagree": 0, "too_close_to_tell": 1}, "mean_difference": 0.0223, "mean_absolute_difference_as_percent_of_the_mean_size": 34.4, "mean_absolute_difference_in_changes_between_members_as_percent_of_their_mean_size": 22.8}, "LDA against r²SCAN+rVV10": {"on_each_member's_sign": {"agree": 2, "disagree": 0, "too_close_to_tell": 1}, "on_each_pair's_order": {"agree": 2, "disagree": 0, "too_close_to_tell": 1}, "mean_difference": 0.0237, "mean_absolute_difference_as_percent_of_the_mean_size": 36.4, "mean_absolute_difference_in_changes_between_members_as_percent_of_their_mean_size": 14.0}, "one-shot HSE06 against r²SCAN+rVV10": {"on_each_member's_sign": {"agree": 2, "disagree": 0, "too_close_to_tell": 1}, "on_each_pair's_order": {"agree": 2, "disagree": 0, "too_close_to_tell": 1}, "mean_difference": 0.0457, "mean_absolute_difference_as_percent_of_the_mean_size": 70.3, "mean_absolute_difference_in_changes_between_members_as_percent_of_their_mean_size": 30.7}}}, {"quantity": "the change in the top's vacuum level over the bottom's, with the dopants in the top layer, in eV", "methods_and_checks": ["Single points, in VASP unless another code is named, on r²SCAN+rVV10 structures that the learned potential PET-MAD searched, at 0 K with static nuclei. One-shot HSE06 is HSE06's energy and levels on r²SCAN+rVV10's orbitals, without self-consistency. Each member is in the lowest form that was found to keep its phase and its dopants' depth, and their sites in those needn't be alike. It hasn't been checked against measurements. A search with twice the effort, from another seed, found a lower form, by over 0.05 eV a cell, in 3 of 35 of the dopants' depths that keep their phase. The largest gain was 1.05 eV a cell, or 70% of their mean solution energy. A doped film often has several nearly tied forms, and which is lowest can change the vacuum's step by 1 eV, or as much as its whole size."], "members": [{"member": "HfO2", "note": "Its record lists doubts. With the dopants in the second layer, the O vacancy has ended at or partly at the top face, so the values there include its own segregation.", "r²SCAN+rVV10": -0.84, "r²SCAN": -0.84, "PBEsol": -0.79, "LDA": -0.79}, {"member": "ZrO2", "note": "Its record lists doubts. With the dopants in the second layer, the O vacancy has ended at or partly at the top face, so the values there include its own segregation.", "r²SCAN+rVV10": -0.73, "r²SCAN": -0.73, "PBEsol": -0.69, "LDA": -0.68}, {"member": "Hf0.5Zr0.5O2", "note": "Its record lists doubts. With the dopants in the second layer, the O vacancy has ended at or partly at the top face, so the values there include its own segregation.", "r²SCAN+rVV10": -0.82, "r²SCAN": -0.82, "PBEsol": -0.78, "LDA": -0.78}], "agreement": {"margin": 0.05, "all methods": {"on_each_member's_sign": {"agree": 3, "disagree": 0}, "on_each_pair's_order": {"agree": 2, "disagree": 0, "too_close_to_tell": 1}}, "r²SCAN against r²SCAN+rVV10": {"on_each_member's_sign": {"agree": 3, "disagree": 0}, "on_each_pair's_order": {"agree": 2, "disagree": 0, "too_close_to_tell": 1}, "mean_difference": 0.0, "mean_absolute_difference_as_percent_of_the_mean_size": 0.0, "mean_absolute_difference_in_changes_between_members_as_percent_of_their_mean_size": 0.0}, "PBEsol against r²SCAN+rVV10": {"on_each_member's_sign": {"agree": 3, "disagree": 0}, "on_each_pair's_order": {"agree": 2, "disagree": 0, "too_close_to_tell": 1}, "mean_difference": 0.0433, "mean_absolute_difference_as_percent_of_the_mean_size": 5.4, "mean_absolute_difference_in_changes_between_members_as_percent_of_their_mean_size": 9.1}, "LDA against r²SCAN+rVV10": {"on_each_member's_sign": {"agree": 3, "disagree": 0}, "on_each_pair's_order": {"agree": 2, "disagree": 0, "too_close_to_tell": 1}, "mean_difference": 0.0467, "mean_absolute_difference_as_percent_of_the_mean_size": 5.9, "mean_absolute_difference_in_changes_between_members_as_percent_of_their_mean_size": 9.1}}}]}